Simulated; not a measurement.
{"material": "amorphous Nb₀.₇Al₀.₃O₂.₂ on GaP", "family": "amorphous insulators on silicon, germanium and other cubic channels", "design": {"channel": "GaP", "host": "Nb", "guest": "Al", "share": 0.3, "nitrogen": 0}, "what": "one cell of amorphous Nb₀.₇Al₀.₃O₂.₂", "formula": "Al9Nb21O66", "method": "Quenched from the melt with the learned potential PET-MAD, which also gave the vibrations, and relaxed with its cell in r²SCAN (our DFT code). The gap with vibrations is from one snapshot, so its difference from the gap at rest is noisy. A gap is at Γ. It passes over one filled level for every 20 anions, and up to as many empty ones that are spread over fewer than ten atoms. The number of empty levels that are passed over is 1 in r²SCAN, 1 in HSE06, and in dielectric-dependent PBE0 1 at rest and 0 in the snapshot. So those four gaps may not all end on the same level. With no empty level passed over in each, and the same filled ones, the gaps would be 3.42, 4.48, 5.46 and 5.11 eV. Our DFT code is version 0.2.0, and VASP is version 6.6.1, in our patched build r10. PET-MAD gives forces in two ways, as the gradient of its energy and by a quicker direct prediction, which needn't agree with it. This cell was quenched with the gradient, and the glasses in the method's own check against measurements with the direct forces. The optical permittivity is from r²SCAN in VASP.", "check_against_measurements": {"summary": "This method failed its check, against internal photoemission from one group on 12 channels and photoemission from seven groups on silicon. Between channels, a change in the insulator's conduction edge over the channel's valence edge was 0.68 eV off (root mean square), where 0.5 was allowed and predicting no change gives 0.70. A change of insulator was 0.69 eV off for electrons, against 0.64, and 0.87 for holes, against 0.92. Without silica, both were about twice as far off as predicting no change. Against internal photoemission, the conduction edges of insulators other than silica lay 0.5 eV too low on silicon, on average, and 0.5 eV too high on germanium. Barriers for holes were 0.7 eV too high on average, and Al₂O₃'s and HfO₂'s on silicon 0.9 to 2.3 eV too high. Nine of the alloy channels weren't compared, SiGe among them. The channel's gap, which the barrier for electrons subtracts, is unchecked, as are the density, the permittivity and the bonds.", "properties": {}}, "caveats": ["By our own rule, a cell is partly crystallised if its cations' strongest Bragg peak is over half a perfect crystal's. Glassy ones have 0.15 to 0.4 of it, and some lie between.", "The hybrid's gaps of these glasses can miss those of real films by about 2 eV either way. Silica's is 9.9 eV against a measured 8.9 (Afanas'ev and Stesmans, 2000)."], "quench_ps": 13.8, "partly_crystallised": false, "density_g_cm3": 3.664, "optical_permittivity_zz": 3.657, "gap_ev": {"r2scan": 3.513, "hse06": 4.567, "dielectric_dependent_pbe0": 5.548, "dielectric_dependent_pbe0_with_vibrations": 5.112}, "cations": {"Al": {"anions_around": 4.222, "median_bond_angstrom": 1.765}, "Nb": {"anions_around": 5.286, "median_bond_angstrom": 1.948}}, "largest_force_left_ev_angstrom": 0.031, "structure_from_learned_potential": {"lattice_angstrom": [[11.39, 0.0, 0.0], [0.0, 11.39, 0.0], [0.0, 0.0, 11.39]], "sites_fractional": [["O", 0.385, 0.4686, 0.8339], ["O", 0.6593, 0.208, 0.2179], ["Al", 0.3633, 0.2426, 0.4576], ["Al", 0.1955, 0.489, 0.1664], ["O", 0.1336, 0.348, 0.1966], ["O", 0.0635, 0.9872, 0.8931], ["O", 0.9073, 0.6556, 0.179], ["O", 0.2491, 0.8797, 0.0823], ["Nb", 0.9096, 0.5457, 0.7034], ["Al", 0.2816, 0.8149, 0.7243], ["O", 0.6914, 0.05, 0.6842], ["Nb", 0.068, 0.9523, 0.3583], ["O", 0.5497, 0.6328, 0.8128], ["Al", 0.4001, 0.6251, 0.8687], ["O", 0.0376, 0.8755, 0.2054], ["O", 0.6983, 0.2748, 0.4432], ["Nb", 0.9142, 0.3196, 0.8902], ["O", 0.642, 0.7785, 0.3714], ["O", 0.2257, 0.2657, 0.4085], ["O", 0.5373, 0.641, 0.5432], ["Nb", 0.1989, 0.5727, 0.5806], ["O", 0.3413, 0.2836, 0.1262], ["O", 0.3402, 0.5088, 0.2231], ["Nb", 0.6468, 0.5064, 0.8039], ["Nb", 0.9871, 0.8466, 0.8127], ["O", 0.9691, 0.3105, 0.3802], ["Al", 0.4171, 0.3695, 0.2282], ["O", 0.9128, 0.9271, 0.6968], ["O", 0.1649, 0.7937, 0.3648], ["O", 0.927, 0.0363, 0.073], ["O", 0.3518, 0.9324, 0.6539], ["O", 0.1966, 0.4561, 0.0159], ["Al", 0.1031, 0.2566, 0.3219], ["Nb", 0.6787, 0.6849, 0.5148], ["Nb", 0.5849, 0.8483, 0.2365], ["O", 0.8334, 0.8632, 0.9185], ["O", 0.4837, 0.1756, 0.8003], ["Nb", 0.2071, 0.2607, 0.0368], ["O", 0.6661, 0.0467, 0.9623], ["O", 0.7243, 0.8304, 0.5809], ["Nb", 0.2833, 0.6965, 0.3215], ["Nb", 0.0837, 0.9656, 0.0488], ["Nb", 0.1974, 0.4627, 0.8491], ["Nb", 0.3575, 0.9603, 0.4964], ["O", 0.3813, 0.2855, 0.6044], ["O", 0.7715, 0.4361, 0.1875], ["O", 0.6325, 0.651, 0.1699], ["O", 0.3723, 0.7866, 0.845], ["O", 0.7922, 0.2876, 0.0031], ["O", 0.8841, 0.1406, 0.5515], ["O", 0.4117, 0.6498, 0.0193], ["O", 0.2061, 0.9964, 0.462], ["O", 0.1843, 0.103, 0.0699], ["O", 0.4444, 0.1024, 0.4621], ["Nb", 0.6558, 0.3315, 0.085], ["Al", 0.0361, 0.7301, 0.1422], ["O", 0.2902, 0.6926, 0.6311], ["O", 0.2248, 0.4421, 0.6683], ["Nb", 0.4187, 0.3132, 0.7561], ["O", 0.5372, 0.9957, 0.276], ["O", 0.7657, 0.5812, 0.4008], ["O", 0.1327, 0.8295, 0.7443], ["O", 0.6342, 0.4554, 0.9565], ["O", 0.0326, 0.4482, 0.8076], ["O", 0.8882, 0.4037, 0.6034], ["O", 0.23, 0.617, 0.8443], ["O", 0.53, 0.8472, 0.073], ["O", 0.8206, 0.4655, 0.8313], ["O", 0.378, 0.8202, 0.4209], ["O", 0.0695, 0.104, 0.2986], ["O", 0.43, 0.72, 0.2383], ["O", 0.5451, 0.2383, 0.0163], ["O", 0.1561, 0.6386, 0.1941], ["O", 0.0467, 0.2785, 0.9802], ["O", 0.5707, 0.3876, 0.7232], ["Nb", 0.7874, 0.9891, 0.587], ["Nb", 0.6057, 0.154, 0.3616], ["O", 0.7508, 0.5895, 0.6614], ["O", 0.8965, 0.2096, 0.7905], ["O", 0.4139, 0.0103, 0.9538], ["Nb", 0.7852, 0.9629, 0.0301], ["O", 0.7354, 0.8861, 0.1695], ["Nb", 0.8576, 0.2856, 0.4941], ["Nb", 0.7699, 0.5862, 0.2355], ["O", 0.0381, 0.5934, 0.5933], ["Al", 0.5298, 0.1098, 0.9315], ["O", 0.9434, 0.9306, 0.4452], ["O", 0.536, 0.4417, 0.1607], ["O", 0.9387, 0.6847, 0.7868], ["O", 0.4657, 0.2901, 0.3506], ["Al", 0.4806, 0.5941, 0.1452], ["O", 0.6989, 0.0449, 0.4351], ["O", 0.2675, 0.2882, 0.8732], ["O", 0.0448, 0.7962, 0.001], ["Nb", 0.3866, 0.8577, 0.9998], ["O", 0.2564, 0.5686, 0.4243]]}, "structure_after_r2scan": {"lattice_angstrom": [[11.306, 0.126, 0.043], [0.126, 10.883, 0.301], [0.043, 0.301, 11.982]], "sites_fractional": [["O", 0.3995, 0.458, 0.8497], ["O", 0.6252, 0.212, 0.2079], ["Al", 0.3742, 0.2649, 0.4593], ["Al", 0.183, 0.4949, 0.1727], ["O", 0.1325, 0.3493, 0.2151], ["O", 0.0672, 0.9646, 0.8879], ["O", 0.8855, 0.6539, 0.2249], ["O", 0.2317, 0.8641, 0.0538], ["Nb", 0.9327, 0.5377, 0.715], ["Al", 0.2948, 0.8156, 0.6994], ["O", 0.6809, 0.0556, 0.6408], ["Nb", 0.0761, 0.9597, 0.3593], ["O", 0.5468, 0.6477, 0.8079], ["Al", 0.398, 0.6283, 0.8664], ["O", 0.0253, 0.8931, 0.2196], ["O", 0.6938, 0.3004, 0.4236], ["Nb", 0.9169, 0.3129, 0.9119], ["O", 0.6654, 0.7242, 0.3512], ["O", 0.2266, 0.2803, 0.4364], ["O", 0.5546, 0.6433, 0.5556], ["Nb", 0.2315, 0.5307, 0.5941], ["O", 0.3358, 0.2534, 0.1547], ["O", 0.3295, 0.5119, 0.2219], ["Nb", 0.6608, 0.5284, 0.8045], ["Nb", 0.9953, 0.8677, 0.7751], ["O", 0.9796, 0.359, 0.3932], ["Al", 0.4083, 0.3664, 0.2209], ["O", 0.9128, 0.9589, 0.6738], ["O", 0.1599, 0.7874, 0.3671], ["O", 0.9067, 0.0331, 0.0425], ["O", 0.3775, 0.9155, 0.6111], ["O", 0.1957, 0.4597, 0.0336], ["Al", 0.1074, 0.2763, 0.3485], ["Nb", 0.6975, 0.671, 0.516], ["Nb", 0.58, 0.825, 0.2248], ["O", 0.8426, 0.8606, 0.8904], ["O", 0.469, 0.1889, 0.782], ["Nb", 0.1951, 0.2453, 0.074], ["O", 0.6533, 0.0373, 0.9308], ["O", 0.7412, 0.8323, 0.5421], ["Nb", 0.2821, 0.6819, 0.3345], ["Nb", 0.0637, 0.9449, 0.0425], ["Nb", 0.206, 0.4444, 0.8766], ["Nb", 0.392, 0.9456, 0.459], ["O", 0.4163, 0.345, 0.5765], ["O", 0.7412, 0.4365, 0.1944], ["O", 0.6145, 0.6481, 0.1696], ["O", 0.3629, 0.7964, 0.8322], ["O", 0.7855, 0.2808, 0.0112], ["O", 0.8701, 0.1736, 0.5259], ["O", 0.4141, 0.6638, 0.0087], ["O", 0.2445, 0.9924, 0.4181], ["O", 0.1539, 0.0823, 0.0987], ["O", 0.46, 0.12, 0.4555], ["Nb", 0.642, 0.3346, 0.0725], ["Al", 0.0134, 0.7338, 0.1894], ["O", 0.3039, 0.6635, 0.6453], ["O", 0.2549, 0.4015, 0.7082], ["Nb", 0.4367, 0.3438, 0.7305], ["O", 0.512, 0.9339, 0.3237], ["O", 0.7733, 0.5295, 0.4263], ["O", 0.1435, 0.8524, 0.7076], ["O", 0.6436, 0.4717, 0.9522], ["O", 0.0455, 0.4369, 0.8199], ["O", 0.8902, 0.4104, 0.616], ["O", 0.2355, 0.6067, 0.8533], ["O", 0.5002, 0.8699, 0.0878], ["O", 0.835, 0.4701, 0.8395], ["O", 0.3723, 0.775, 0.4306], ["O", 0.0653, 0.1264, 0.3251], ["O", 0.4157, 0.7192, 0.2334], ["O", 0.5411, 0.2417, 0.9954], ["O", 0.136, 0.6355, 0.2186], ["O", 0.0344, 0.2902, 0.0178], ["O", 0.5949, 0.4048, 0.7252], ["Nb", 0.7895, 0.0041, 0.5539], ["Nb", 0.6064, 0.1818, 0.3606], ["O", 0.7673, 0.6011, 0.6715], ["O", 0.9188, 0.1959, 0.822], ["O", 0.3996, 0.0196, 0.9372], ["Nb", 0.7753, 0.9489, 0.9993], ["O", 0.7191, 0.8802, 0.1433], ["Nb", 0.852, 0.3349, 0.4842], ["Nb", 0.7479, 0.5784, 0.2658], ["O", 0.0735, 0.5593, 0.6093], ["Al", 0.5176, 0.1181, 0.9115], ["O", 0.9604, 0.9347, 0.4553], ["O", 0.5115, 0.4411, 0.1331], ["O", 0.9613, 0.6951, 0.762], ["O", 0.4652, 0.3206, 0.349], ["Al", 0.4632, 0.5994, 0.1388], ["O", 0.7084, 0.0549, 0.4069], ["O", 0.2551, 0.2715, 0.9269], ["O", 0.0108, 0.7822, 0.0472], ["Nb", 0.3742, 0.8594, 0.9848], ["O", 0.2674, 0.5444, 0.4399]]}, "run_times": ["r²SCAN and HSE06 on the channel's crystal in our DFT code (8 atoms): 15 s on 16 vCPUs (AMD EPYC).", "melt and quench of the insulator on the channel with PET-MAD, 10 runs (228 atoms): 553 to 1,357 s each on 16 vCPUs (AMD EPYC, Intel Xeon).", "r²SCAN relaxation of the stack in our DFT code, 10 runs (228 atoms): 189 to 453 s each on 16 vCPUs (AMD EPYC, Intel Xeon).", "melt, quench and vibrations of the glass with PET-MAD, on its energy's gradient, 6 runs (96 atoms): 3,819 to 3,945 s each on 4 vCPUs (AMD EPYC).", "r²SCAN relaxation of the glass in our DFT code, 6 runs (96 atoms): 129 to 460 s each on 16 vCPUs (AMD EPYC, Intel Xeon).", "levels of the glass in our DFT code, once with HSE06 and twice with dielectric-dependent PBE0, 6 runs (96 atoms): 182 to 456 s each on 16 vCPUs (AMD EPYC, Intel Xeon)."]}